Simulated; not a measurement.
{"formula": "La2PdGe", "space_group": "P2_1/m", "property": "relaxed structure and formation energy", "method": {"name": "r²SCAN", "program": "dft", "known_error": "On alloys and other crystals with few anions or none in our tests, it missed measured formation enthalpies by 0.05 eV per atom and volumes by 1.5% on average. Its competing phases and elements may have used any of our builds. Put on one zero, their energies agreed within 0.13 meV per atom in nine of ten, but about one magnetic run in fifty ended in another state."}, "notes": ["A learned potential took the relaxation's first steps, and DFT finished it. No distortion of lower symmetry was looked for, except any that an order of spins or orbitals brings, so the crystal may be unstable against one.", "The hull is built from a list of measured and predicted phases of these elements, in the same method. Most of those were relaxed by a learned potential and then loosely by DFT, which in a few left the potential's cell as it was.", "In our tests the cohesive energies of 22 transition metals missed by 0.4 eV per atom on average, and a compound carries its elements' errors in proportion.", "The states at the Fermi level are averaged over about 0.1 eV.", "A label such as La1 counts that element's sites, in the structure's order.", "The formation energy is relative to double hcp La, fcc Pd (ferromagnetic in r²SCAN, unlike the real metal; the moments lower that metal by about 10 meV per Pd atom) and diamond Ge."], "values": {"formation_energy_eV_per_atom": -0.887, "energy_above_hull_meV_per_atom": 47, "cohesive_energy_eV_per_atom": 4.85, "band_gap_eV": 0.0, "states_at_fermi_level_per_eV_per_atom": 0.37, "unenhanced_sommerfeld_coefficient_mJ_per_K2_per_mol_of_atoms": 0.88, "density_g_per_cm3": 7.02, "volume_Å3_per_atom": 27.01, "magnetic_order": "none", "dimensions_of_bonding": 3, "is_polar": false, "nearest_neighbours_Å": {"Pd–Ge": 2.88, "La–Pd": 3.08}, "neighbours": {"La1": "3 Pd (2 at 3.11 and 1 at 3.27 Å), 4 Ge (3 at 3.19 and 1 at 3.22 Å) and 5 La (2 at 3.88, 1 at 4.00 and 2 at 4.01 Å)", "La2": "4 Pd (2 at 3.08, 1 at 3.19 and 1 at 3.39 Å), 3 Ge (2 at 3.19 and 1 at 3.23 Å) and 7 La at 3.80 to 4.02 Å", "Pd": "2 Ge at 2.88 Å and 7 La at 3.08 to 3.39 Å", "Ge": "2 Pd at 2.88 Å (103° apart) and 7 La (5 at 3.19, 1 at 3.22 and 1 at 3.23 Å)"}, "lowest_mixture_of_other_formulas": [{"formula": "La4Ge3", "space_group": "I-43d", "share_of_atoms": 0.438, "formation_energy_eV_per_atom": -0.974, "structure_is_by_analogy": true}, {"formula": "LaPd", "space_group": "Cmcm", "share_of_atoms": 0.375, "formation_energy_eV_per_atom": -0.844, "structure_is_from": "the Materials Project"}, {"formula": "LaPdGe", "space_group": "Pnma", "share_of_atoms": 0.188, "formation_energy_eV_per_atom": -1.019, "structure_is_by_analogy": true}], "energy_above_that_mixture_meV_per_atom": 47}, "structure": {"cell": {"a": 6.127, "b": 4.494, "c": 8.376, "beta": 110.48}, "sites": [["La", "2e", 0.2255, 0.25, 0.417], ["La", "2e", 0.2339, 0.25, 0.9419], ["Pd", "2e", 0.6432, 0.25, 0.7892], ["Ge", "2e", 0.6706, 0.25, 0.2964]], "relaxed_in": "r²SCAN", "before_relaxation": {"source": "a calculated one from the Alexandria database", "space_group": "P2_1/m", "cell": {"a": 6.113, "b": 4.495, "c": 8.415, "beta": 111.05}, "sites": [["La", "2e", 0.2247, 0.25, 0.4178], ["La", "2e", 0.23, 0.25, 0.9394], ["Pd", "2e", 0.6404, 0.25, 0.789], ["Ge", "2e", 0.6698, 0.25, 0.2953]]}}, "notes_on_the_results": {"notes": ["Learned potentials relaxed some other structures of this formula and put them higher, and DFT didn't calculate them. The nearest is in space group Fm-3m, and is estimated to lie about 100 meV per atom higher.", "The relaxed crystal is itself among the listed phases, one from Alexandria.", "No lower state came from starting with parallel spins."]}, "run_times": {"relaxation_and_ground_state": ["The learned potential PET-MAD, first guess at the structure, which DFT may not use (8 atoms): 17 s on 4 vCPUs (Intel Xeon).", "r²SCAN single point, 3 runs (8 atoms): from 21 s (420 k-points) to 25 s (168 k-points, light settings) on 4 vCPUs, summing to 69 s.", "r²SCAN single point, 2 runs (8 atoms, 168 k-points, spin-polarised, light settings): 7 to 18 s each on 16 vCPUs (AMD EPYC).", "r²SCAN relaxation (8 atoms, 200 k-points, 7 steps): 56 s on 4 vCPUs (Intel Xeon 6975P-C).", "r²SCAN single point with band energies (8 atoms, 240 k-points, bands at 297 k-points): 35 s on 4 vCPUs (AMD EPYC 9R45).", "Together these used 18 vCPU-minutes."]}}